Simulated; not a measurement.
{"formula": "Ge4Se3S", "space_group": "P-1", "property": "a dopant's or impurity's charge states, levels and formation energy", "of": {"defect": "Li on Ge's site", "site": ["Ge", "2i", 0.2437, 0.8702, 0.3798]}, "series": ["Guests on Ge's site in Ge4Se3S (P-1)", "Li on Ge's site in different crystals"], "results": {"r²SCAN+rVV10": {"method": {"name": "r²SCAN+rVV10 supercell at one k-point, searched from several starting structures in PBEsol, corrected for its size, and set against HSE06's band edges, with the energies of the states that are stable or nearly so from a larger supercell of 144 atoms at four k-points", "program": "VASP 6.6.1 for the supercells and the alignment of the band edges, and our DFT code for the host's permittivities, gap in HSE06 and competing phases, with our own scripts for the search, the relaxations and the size correction", "known_error": "As it's run here, 23 levels of single acceptors were 0.20 eV from measured ones on average, or 48% of their mean depth, and mostly too deep. It gave no value for 1 more, which may be the harder ones. The tests of the method as it's run here weren't blind: the calculation, and our rules for which values count, were refined after results on those cases had been seen, though nothing was fitted to them. With earlier builds and no larger supercell, a blind test missed our pass mark on 15 acceptors, whose depths were 0.20 eV from measured ones on average (75% of the mean depth), and mostly too large. Formation energies were checked only for 8 interstitial 3d metals in Si, and were 0.43 eV (16%) from measured ones on average, and mostly too low.", "formation_energies": "They are VASP's, all raised by 0.01 eV, which is our DFT code's difference from it on single points at a charge of −1, each with its own elements. That is because VASP's PAW files here are lighter."}, "values": {"host_band_gap_in_HSE06_eV": 1.46, "stable_charges": [0, -1], "transition_levels": [{"charges": "0/-1", "rests_on": "a hydrogen-like model with r²SCAN's band mass", "above_valence_band_eV": 0.04, "below_conduction_band_eV": 1.41, "kind": "shallow acceptor"}], "formation_energy_with_fermi_level_at_valence_band_top_eV": {"0": 1.02, "-1": 1.06}, "formation_energy_with_fermi_level_in_mid_gap_eV": 0.34, "growth_for_these_energies": {"favours_the_defect": "most", "chemical_potentials_from_elements_at_0_K_eV": {"Li": -2.18, "Ge": 0.0}, "in_equilibrium_with": ["the phases into which the crystal would decompose, in its place", "elemental Ge", "solid GeS₂ from the Materials Project", "solid Li₂GeS₃ (structure by analogy)"]}}, "bader_charges": {"method": "Bader's partition of r²SCAN+rVV10's density in our DFT code, on VASP's structures and spins, in units of e. They are usually much smaller than formal charges.", "by_the_cell's_charge": {"−1": {"guest": 0.89, "atom_that_it_replaces": 0.75, "nearest_neighbours": [{"element": "Se", "count": 2, "mean_charge": -0.84, "in_the_perfect_crystal": -0.68}, {"element": "S", "count": 1, "mean_charge": -1.01, "in_the_perfect_crystal": -0.86}]}}}, "second_code": {"method": "Our DFT code repeated the stable states in r²SCAN+rVV10 as single points on VASP's structures and spins, with its own PAW files and its own energies of the elements. It then searched each for a lower electronic state, with the spin free and the atoms held. The structures, the band edges, any change in a larger supercell and any hydrogen-like estimate are taken from the first calculation, so those aren't checked.", "formation_energy_from_the_elements_in_mid_gap": {"VASP_eV": -1.86, "dft_eV": -1.85, "difference_as_percent": 0.8}, "search_by_charge": {"−1": "It found no state more than 0.05 eV lower."}}}, "HSE06": {"method": {"name": "HSE06 supercell at one k-point, with the atoms relaxed from where r²SCAN+rVV10 left them after a search in PBEsol, and corrected for its size, with r²SCAN+rVV10's changes of energy in a larger supercell of 144 atoms at four k-points", "program": "Our DFT code, after the semilocal runs in VASP 6.6.1, with our own scripts for the search, the relaxations and the size correction", "known_error": "As it's run here, 22 levels of single acceptors were 0.12 eV from measured ones on average, or 29% of their mean depth. It gave no value for 2 more, which may be the harder ones. The tests of the method as it's run here weren't blind: the calculation, and our rules for which values count, were refined after results on those cases had been seen, though nothing was fitted to them."}, "values": {"host_band_gap_eV": 1.47, "stable_charges": [0, -1], "transition_levels": [{"charges": "0/-1", "rests_on": "a hydrogen-like model with r²SCAN's band mass", "above_valence_band_eV": 0.04, "below_conduction_band_eV": 1.42, "kind": "shallow acceptor"}]}}, "DD-RSH-CAM": {"method": {"name": "DD-RSH-CAM supercell at one k-point, with the atoms relaxed from where r²SCAN+rVV10 left them after a search in PBEsol, and corrected for its size, with r²SCAN+rVV10's changes of energy in a larger supercell of 144 atoms at four k-points", "program": "Our DFT code, after the semilocal runs in VASP 6.6.1, with our own scripts for the search, the relaxations and the size correction", "known_error": "As it's run here, 20 levels of single acceptors were 0.53 eV from measured ones on average, or 122% of their mean depth, and mostly too deep. We count that as a miss. It gave no value for 4 more, which may be the harder ones. The tests of the method as it's run here weren't blind: the calculation, and our rules for which values count, were refined after results on those cases had been seen, though nothing was fitted to them."}, "values": {"host_band_gap_eV": 1.41, "stable_charges": [0, -1], "transition_levels": [{"charges": "0/-1", "rests_on": "a hydrogen-like model with r²SCAN's band mass", "above_valence_band_eV": 0.04, "below_conduction_band_eV": 1.37, "kind": "shallow acceptor"}]}}}, "agreement": "The functionals r²SCAN+rVV10, HSE06 and DD-RSH-CAM agree that this defect can turn negative (an acceptor level), and that it is stable at a charge of 0 and −1. A level counts here however deep it is, and needn't dope the crystal. The one level that can be compared is (0/−1): r²SCAN+rVV10, HSE06 and DD-RSH-CAM make it shallow by the same hydrogen-like model, and differ by under 1% of the gap. These results aren't independent: the hybrids start from r²SCAN+rVV10's structures and spins, or from each other's, and try no other charge, and r²SCAN+rVV10 takes HSE06's band edges.", "formation_energy_from_the_elements_in_mid_gap": {"about": "The guest comes from its element at 0 K, and any atom that it replaces returns to its own, so no compound limits their chemical potentials. The Fermi level is in the middle of HSE06's gap, and each method has its own lowest charge there. The elements have r²SCAN's structures and magnetic orders in each method, but for weak moments and moves worth under 0.05 eV, and any change that r²SCAN found in a larger supercell is added in each. Unless it's noted otherwise, the r²SCAN and rev-vdW-DF2 values are VASP's, shifted by our DFT code's difference from it on single points in r²SCAN. The HSE06 value comes from the same code and supercells as its levels, with no dispersion forces. The rev-vdW-DF2 value comes from single points in VASP on r²SCAN's structures and spins, at each charge within 0.5 eV of the lowest in r²SCAN. HSE06's and rev-vdW-DF2's formation energies haven't been checked against measurements.", "r²SCAN+rVV10": {"program": "VASP, shifted towards our DFT code", "charge": -1, "energy_eV": -1.85}, "HSE06": {"program": "our DFT code", "charge": -1, "energy_eV": -1.81, "by_charge_with_fermi_level_at_valence_band_top_eV": {"−1": -1.08}}, "rev-vdW-DF2": {"program": "VASP, shifted towards our DFT code", "charge": -1, "energy_eV": -1.42}, "agreement": {"on_the_sign": "they agree", "spread_eV": 0.43, "spread_as_percent_of_the_mean_size": 25}}, "explaining_quantities": {"about": "These are for the first supercell, and the charges that came out stable, except those whose energy is only an estimate. Each functional relaxes from the last one's structure, and stops once it's predicted to gain under 8 meV more (16 in r²SCAN, after its first step), so distances may be a few hundredths of an Å off its own minimum, or still the last one's. One k-point can split bonds that should be equal, by as much as 6% for a soft centre in a narrow gap, and so a splitting of that size doesn't show a real distortion. A guest's move off its site may be false too. Orbitals are Kohn–Sham ones at the supercell's one k-point, which misses the band edges, and count from that functional's own valence-band top with no correction for the cell's charge, so they aren't transition levels. The nearest atoms needn't all be bonded.", "host_band_edges_on_r²SCAN+rVV10's_structure_with_the_mean_potentials_aligned": {"r²SCAN+rVV10": {"valence_band_top_eV": 0.0, "conduction_band_bottom_eV": 1.1}, "HSE06": {"valence_band_top_eV": -0.16, "conduction_band_bottom_eV": 1.3}}, "host_static_permittivity_in_r²SCAN_principal_values": [17.0, 17.6, 21.9], "r²SCAN+rVV10": {"moments_and_shares": "within VASP's atomic spheres", "nearest_atoms_of_the_replaced_atom_Å": {"S": [2.44], "Se": [2.56, 2.58]}, "by_charge": {"-1": {"nearest_atoms_Å": {"S": [2.4], "Se": [2.53, 2.54]}, "guest_off_its_site_Å": 0.25, "largest_move_of_a_host_atom_Å": 0.17, "the_cell's_moment_μB": 0, "highest_filled_orbital": {"eV": -0.11, "percent_on_the_guest": 0}, "lowest_empty_orbital": {"eV": 1.28, "percent_on_the_guest": 0}}}}, "HSE06": {"moments_and_shares": "Hirshfeld's and Voronoi's, in our DFT code", "nearest_atoms_of_the_replaced_atom_Å": {"S": [2.43], "Se": [2.56, 2.56]}, "by_charge": {"-1": {"nearest_atoms_Å": {"S": [2.39], "Se": [2.53, 2.54]}, "guest_off_its_site_Å": 0.26, "largest_move_of_a_host_atom_Å": 0.18, "the_cell's_moment_μB": 0, "highest_filled_orbital": {"eV": -0.11, "percent_on_the_guest": 0}, "lowest_empty_orbital": {"eV": 1.66, "percent_on_the_guest": 1}}}}, "DD-RSH-CAM": {"moments_and_shares": "Hirshfeld's and Voronoi's, in our DFT code", "nearest_atoms_of_the_replaced_atom_Å": {"S": [2.44], "Se": [2.56, 2.57]}, "by_charge": {"-1": {"nearest_atoms_Å": {"S": [2.39], "Se": [2.52, 2.54]}, "guest_off_its_site_Å": 0.26, "largest_move_of_a_host_atom_Å": 0.17, "the_cell's_moment_μB": 0, "highest_filled_orbital": {"eV": -0.09, "percent_on_the_guest": 0}, "lowest_empty_orbital": {"eV": 1.6, "percent_on_the_guest": 1}}}}}, "structure": {"host": {"relaxed_in": "r²SCAN+rVV10", "relaxed_by": "our DFT code", "cell": {"a": 5.879, "b": 5.879, "c": 11.485, "alpha": 101.76, "beta": 102.22, "gamma": 100.71}, "sites": [["Ge", "2i", 0.1277, 0.246, 0.1248], ["Ge", "2i", 0.2418, 0.616, 0.6208], ["Ge", "2i", 0.2437, 0.8702, 0.3798], ["Ge", "2i", 0.3627, 0.2547, 0.8678], ["Se", "2i", 0.2075, 0.697, 0.1512], ["Se", "2i", 0.2975, 0.8064, 0.8498], ["Se", "2i", 0.3033, 0.2989, 0.3545], ["S", "2i", 0.1889, 0.2112, 0.6502]], "starting_structure": "an ordered model of a disordered alloy, made by putting other elements into a structure from the Materials Project or the Crystallography Open Database and relaxing it with the learned potential PET-OMat"}, "defect_in_r²SCAN+rVV10": {"supercell_vectors_Å": [[-11.759, 0.017, -0.021], [3.539, -2.952, -10.849], [-3.71, -11.548, 0.007]], "the_16_nearest_atoms_from_the_guest_by_charge_Å": {"-1": [["S", -2.35, -0.46, -0.1], ["Se", 0.17, 2.52, -0.06], ["Se", 0.7, -0.43, -2.4], ["S", -1.17, 1.08, 3.04], ["Se", 1.19, -3.23, -0.21], ["Ge", -0.21, -2.21, 2.77], ["Ge", -2.22, -2.81, 0.18], ["Ge", -2.65, -0.16, -2.44], ["S", 3.64, -0.47, -0.23], ["Ge", 2.31, 0.77, 2.78], ["Ge", -0.23, 2.78, -2.54], ["Ge", 2.62, 2.96, 0.17], ["Ge", 0.74, -2.9, -2.74], ["Ge", 3.17, -0.09, -2.62], ["Se", 2.32, -1.79, 3.06], ["Ge", -3.19, 2.86, 0.12]]}}}, "notes": {"on all the methods": ["Charges from +1 to −1 were calculated, in a supercell of 64 atoms whose images lie 11.8 Å apart. There, at one mean-value k-point, away from Γ, VASP relaxed 40 defect structures with PBEsol, and then, with r²SCAN+rVV10, the best at each charge that the defect held. A relaxation stops, often at its first step in the second functional, once it is predicted to gain under 4 meV more in the first or 8 meV in the second (16 after its first step), and that gain is counted. One that runs out of steps may have up to 50 meV left. The size correction (after Kumagai and Oba) uses a static permittivity of 17 to 22 by axis. Of the structures in PBEsol, 4 began from random distortions on the reported site, at a charge of −1. Where PBEsol left other forms near the best there, the lowest few were relaxed in r²SCAN+rVV10 too. That stage found no clearly lower state that is counted. Each of three sites of Ge had its own search through the charges. The numbers here are for the site Ge3, on which the defect costs least in r²SCAN+rVV10, to within 0.05 eV, at a charge of −1. Of the four sites that Ge has, only three were calculated.", "The levels on the other sites are only for information, and are from r²SCAN+rVV10's energies in the first supercell, counted from HSE06's valence-band top. On Ge2 it costs 0.01 eV less in mid-gap, and has (0/−1) shallow, about 0.042 eV from the valence-band top by a hydrogen-like model. On Ge1 it costs 0.05 eV more in mid-gap, and has (0/−1) shallow, about 0.042 eV from the valence-band top by a hydrogen-like model.", "Only the nearest neighbours are listed, so longer bonds may be left out.", "An element's sites are numbered in the order in which the structure lists them.", "Every value leaves out spin–orbit coupling, which in r²SCAN+rVV10 hardly changes the host's gap.", "The host was relaxed with its symmetry kept. On a coarser k-mesh that both codes took, VASP's gap with the supercell's PAW files differs from our DFT code's in HSE06 by −0.006 eV (−0.4%), and in DD-RSH-CAM by +0.026 eV (+1.8%).", "DD-RSH-CAM's share of exact exchange comes from the electronic permittivity in r²SCAN, and wasn't made self-consistent. Fitted to the screening in the random-phase approximation on r²SCAN's bands, its inverse range is 1.24 Å⁻¹.", "The search can still miss a lower structure. In 91 settled defects of a random sample, twelve further random starting structures at each charge that they held lowered the least energy at some Fermi level by over 0.1 eV in 11, in r²SCAN's first supercell. The median of those falls was 0.4 eV (17% of the gap), and the largest 1.9 eV. Counting unstable charges too, 27 of 424 states fell by over 0.1 eV. This record's values include no such further random structures.", "To scale any error here, 0.1 eV is 6.9% of this crystal's gap in HSE06. The tests and other runs of ours that the methods' notes cite mostly used earlier builds of the programs."], "on r²SCAN+rVV10": ["Aligned by the mean electrostatic potential, HSE06's valence-band top lies 0.16 eV below r²SCAN+rVV10's, and its conduction-band bottom 0.19 eV above r²SCAN+rVV10's, whose gap is 1.10 eV with the supercell's settings. Unless it is said below, a deep level stays put while those edges move, so its depth changes by that edge's shift.", "With r²SCAN+rVV10, VASP also relaxed the states that are stable or nearly so in a larger supercell, of 144 atoms whose images lie 15.6 Å apart, and corrected them likewise. That changed their energies by −0.04 eV at −1. In that cell they and the perfect crystal were last relaxed with four k-points in place of one, which by itself changed their energies by up to 0.03 eV. The results include those changes, while the structures are the first cell's. Any other charge takes the change of the nearest one that was repeated. Counting from the valence-band top, the first cell alone gave (0/−1) shallow, about 0.042 eV from the valence-band top by a hydrogen-like model.", "The level (0/−1) is shallow: no deeper state of its hole was found by a search that began in PBEsol, and a hydrogen-like model with a calculated band mass of 1.1 free-electron masses binds it by roughly 0.042 eV.", "At a charge of −1, it has 1 S at 2.40 Å and 2 Se at 2.53 Å, where Ge had 1 S at 2.43 Å and 2 Se at 2.56 Å, and lies 0.3 Å off the site.", "These energies put the crystal 31 meV per atom above its competing phases of other formulas, so it is taken as level with them, which narrows the chemical potentials' range or fixes them.", "With the Fermi level at the valence-band top, the formation energy is 2.35 eV at a charge of +1. By these runs that charge is never stable, and in a larger cell the defect may not keep it.", "With the Fermi level less than 0.39 eV below the conduction-band bottom its energy is below zero, so it would form until it had pushed the Fermi level back.", "The chemical potentials rest on energies at 0 K in r²SCAN+rVV10, by our DFT code, of the elements, the host and any competing phases, each relaxed within its symmetry and searched for lower magnetic states in small cells. Those phases were picked from lists of known and predicted crystals by earlier calculations and learned potentials' estimates, so one may have been missed. Unmeasured cells that seem to be only the host with a little of the guest weren't counted.", "The potentials depend on a compound of which our lists have no measured structure. If it isn't really so stable, the defect would usually cost less."], "on HSE06": ["Our DFT code then relaxed the perfect cell and three of the defect's structures in HSE06, on the same lattice but without dispersion forces. The perfect cell's atoms moved by up to 0.02 Å, which gained 0.02 eV, and the defect's structures were given the same moves beforehand. The valence-band top and the gap of 1.47 eV are HSE06's by our DFT code for the crystal's own cell, whose atoms were relaxed likewise, but on a k-mesh and with its symmetry kept. That widened the gap by 0.01 eV.", "At each structure's end our DFT code searched for a lower electronic state, with the net spin free. The atoms were held in that search, so it can miss a state that is lower only once they have moved. For the states that count it found none more than 0.03 eV lower.", "With r²SCAN+rVV10, VASP also relaxed the states that are stable or nearly so in a larger supercell, of 144 atoms whose images lie 15.6 Å apart, and corrected them likewise. That changed their energies by −0.04 eV at −1. In that cell they and the perfect crystal were last relaxed with four k-points in place of one, which by itself changed their energies by up to 0.03 eV. HSE06 wasn't run in that cell, and its energies at those charges are given the same changes. Any other charge takes the change of the nearest one that was repeated.", "As the Fermi level rises through the gap, the defect's charge goes from 0 to −1. (0/−1) is shallow: no deeper state of its hole was found, and a hydrogen-like model with a calculated band mass of 1.1 free-electron masses binds it by roughly 0.042 eV. No positive state was found to be stable in the gap.", "Counting from the valence-band top, the study from r²SCAN+rVV10's energies, in HSE06's gap of 1.46 eV on r²SCAN's structure, has (0/−1) shallow, about 0.042 eV from the valence-band top by a hydrogen-like model.", "At a charge of −1, it has 1 S at 2.39 Å and 2 Se at 2.53 Å, where Ge had 1 S at 2.43 Å and 2 Se at 2.56 Å, and lies 0.3 Å off the site.", "In HSE06 some of the charge is in a band at a charge of 0, so that state is left out.", "The defect's own relaxation in HSE06 gained 0.03 eV at +1 and 0.02 eV at −1.", "These further numbers aren't settled. A state at a charge of 0 isn't counted, since some of the charge is in a band. If it is counted, then by HSE06's own states, at +1, 0 and −1, (0/−1) lies 0.06 eV above the valence-band top. The energy of so spread a hole depends on the cell. At its one k-point, the perfect crystal's highest filled level lies 0.15 eV below the valence-band top, and the hole gains up to 0.09 eV by exchange with itself.", "A shallow level's depth isn't the hybrid's own, since the model takes the mass and permittivity that the study in r²SCAN used."], "on DD-RSH-CAM": ["Our DFT code then relaxed the perfect cell and three of the defect's structures in DD-RSH-CAM, on the same lattice but without dispersion forces. The perfect cell's atoms moved by up to 0.02 Å, which gained 0.01 eV, and the defect's structures were given the same moves beforehand. The valence-band top and the gap of 1.41 eV are DD-RSH-CAM's by our DFT code for the crystal's own cell, whose atoms were relaxed likewise, but on a k-mesh and with its symmetry kept. That hardly changed the gap. DD-RSH-CAM's share of exact exchange falls from 100% at short range to 8% at long range, which is the inverse of the crystal's electronic permittivity, and is half way between at 0.4 Å.", "At each structure's end our DFT code searched for a lower electronic state, with the net spin free. The atoms were held in that search, so it can miss a state that is lower only once they have moved. For the states that count it found none more than 0.03 eV lower.", "With r²SCAN+rVV10, VASP also relaxed the states that are stable or nearly so in a larger supercell, of 144 atoms whose images lie 15.6 Å apart, and corrected them likewise. That changed their energies by −0.04 eV at −1. In that cell they and the perfect crystal were last relaxed with four k-points in place of one, which by itself changed their energies by up to 0.03 eV. DD-RSH-CAM wasn't run in that cell, and its energies at those charges are given the same changes. Any other charge takes the change of the nearest one that was repeated.", "As the Fermi level rises through the gap, the defect's charge goes from 0 to −1. (0/−1) is shallow: no deeper state of its hole was found, and a hydrogen-like model with a calculated band mass of 1.1 free-electron masses binds it by roughly 0.042 eV. No positive state was found to be stable in the gap.", "Counting from the valence-band top, the study from r²SCAN+rVV10's energies, in HSE06's gap of 1.5 eV, has (0/−1) shallow, about 0.042 eV from the valence-band top by a hydrogen-like model.", "At a charge of −1, it has 1 S at 2.39 Å and 2 Se at 2.53 Å, where Ge had 1 S at 2.43 Å and 2 Se at 2.56 Å, and lies 0.3 Å off the site.", "In DD-RSH-CAM some of the charge is in a band at a charge of 0, so that state is left out.", "The defect's own relaxation in DD-RSH-CAM gained 0.02 eV at +1 and 0.02 eV at −1.", "These further numbers aren't settled. A state at a charge of 0 isn't counted, since some of the charge is in a band. If it is counted, then by DD-RSH-CAM's own states, at +1, 0 and −1, (0/−1) lies 0.12 eV above the valence-band top. The energy of so spread a hole depends on the cell. At its one k-point, the perfect crystal's highest filled level lies 0.15 eV below the valence-band top, and the hole gains up to 0.13 eV by exchange with itself.", "A shallow level's depth isn't the hybrid's own, since the model takes the mass and permittivity that the study in r²SCAN used."]}, "run_times": ["HSE06 single point, with a search for lower states, in our DFT code (64 atoms): 388 s on 8 vCPUs (Intel Xeon).", "HSE06 relaxation, with a search for lower states, in our DFT code, 4 runs (64 atoms): 283 to 833 s each on 8 vCPUs (AMD EPYC, Intel Xeon).", "HSE06 band edges of the host in our DFT code (16 atoms): 18 s on 16 vCPUs (AMD EPYC).", "HSE06 relaxation of the host's own cell in our DFT code (16 atoms): 236 s on 8 vCPUs (Intel Xeon).", "HSE06 band edges of the host in our DFT code (16 atoms): 35 s on 8 vCPUs (AMD EPYC).", "DD-RSH-CAM single point, with a search for lower states, in our DFT code (64 atoms): 600 s on 8 vCPUs (Intel Xeon).", "DD-RSH-CAM relaxation, with a search for lower states, in our DFT code, 4 runs (64 atoms): 459 to 1,410 s each on 8 vCPUs (AMD EPYC, Intel Xeon).", "DD-RSH-CAM band edges of the host in our DFT code (16 atoms): 32 s on 16 vCPUs (AMD EPYC).", "DD-RSH-CAM relaxation of the host's own cell in our DFT code (16 atoms): 495 s on 8 vCPUs (Intel Xeon).", "DD-RSH-CAM band edges of the host in our DFT code (16 atoms): 177 s on 8 vCPUs (Intel Xeon).", "HSE06 single point of a reference in our DFT code, 2 runs (1 to 2 atoms): 7 to 16 s each on 8 vCPUs (AMD EPYC).", "r²SCAN+rVV10 single point, with a search for lower states, in our DFT code, 2 runs (64 atoms): 118 to 164 s each on 8 vCPUs (Intel Xeon).", "r²SCAN+rVV10 single point of a reference in our DFT code, 2 runs (1 to 2 atoms): 3 to 7 s each on 8 vCPUs (AMD EPYC, Intel Xeon)."]}